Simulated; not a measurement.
{"formula": "Cu3TaTe2Se2", "space_group": "Cmm2", "property": "large polarons", "method": {"name": "r²SCAN+rVV10, by Fröhlich's model and Feynman's solution of it, from the band masses, the Born charges and the vibrations at Γ, with the response to a field in r²SCAN", "program": "dft", "known_error": "In our tests on six simple semiconductors and halides, the electrons' coupling lay within 20% of the value that follows from measurements in five (listed by Devreese, arXiv:cond-mat/0004497) and was half of it in CuCl (whose measured phonon we took from memory), and holes, edges of d or f bands and compounds of Pb, Bi or Po weren't tested."}, "notes": ["Spin–orbit coupling is left out. Where an edge is made of the levels of Ta or Te or Se, other than s levels, it can change that carrier's mass severalfold, and the other values change with the mass.", "Masses are in electron masses, at the polar phonons' energy from each band edge, and α is the Fröhlich coupling. The model leaves out short-range forces, which can trap a carrier whatever its α.", "Here k is in the reciprocal vectors of the cell that is given.", "The remaining notes are on the crystal's structure and ground state.", "r²SCAN+rVV10 puts Cu's and Ag's filled d levels too high, so such a compound's gap is typically 0.6 to 1.1 eV too narrow, and can close."], "caution": "Some of these results are doubtful; see the notes after them.", "values": {"electron_frohlich_coupling": null, "electron_polaron_binding_meV": null, "electron_polaron_mass_m_e": null, "hole_frohlich_coupling": 0.073, "hole_polaron_binding_meV": 1.8, "hole_polaron_mass_m_e": 0.45, "mean_longitudinal_polar_phonon_meV": 25}, "structure": {"cell": {"a": 8.081, "b": 8.254, "c": 5.738}, "sites": [["Cu", "2a", 0, 0, 0], ["Cu", "4c", 0.25, 0.25, 0.4886], ["Ta", "2a", 0, 0, 0.495], ["Te", "4d", 0.2685, 0, 0.7599], ["Se", "4e", 0, 0.2414, 0.2489]], "relaxed_in": "r²SCAN+rVV10", "starting_structure": "a calculated one from the Materials Project"}, "ground_state": {"method": "r²SCAN+rVV10", "program": "dft", "energy_above_hull_meV_per_atom": 2, "magnetic_order": "none"}, "notes_on_the_results": {"notes": ["ε∞ is 7.83 and ε₀ is 8.11, and 1/ε∞ − 1/ε₀, as a mean over directions, is 0.00442. The longitudinal polar modes that screen most lie between 13 and 34 meV.", "Electrons, at the zone-boundary point k = (0, 0, 0.5): the conductivity mass is 0.95, and α uses ⟨√m⟩² = 1.1. Summed over the polar modes, α is 0.11, and with a mean phonon of 25 meV the length √(ħ/2mω) is 12.0 Å. The polaron is bound by 2.7 meV, and its mass is 0.97. With the band's anisotropy, the coupling is taken to add to the polaron's mass as α = 0.12 would in a round band. By direction and band, the masses run from about 0.55 to 3.0 or more, so one mass stands for them only roughly. None of these numbers for the electrons counts as a value, since in r²SCAN+rVV10 another valley at a point near k = (0.5, 0.5, 0), or a flat stretch of the band, lies within 0.05 eV of their edge, and the model leaves that out.", "Holes, at the zone-boundary point k = (0, 1, 0.5): the conductivity mass is 0.45, and α uses ⟨√m⟩² = 0.47. Summed over the polar modes, α is 0.07, and with a mean phonon of 25 meV the length √(ħ/2mω) is 18.2 Å. The polaron is bound by 1.8 meV, and its mass is 0.45.", "With so narrow a calculated gap, ε∞ and a light band's mass can be far off, and the polarons' values with them."]}, "run_times": {"this_property": ["r²SCAN+rVV10 finite-difference Γ-point phonons with their ground state (8 atoms, 96 k-points): 97 s on 16 vCPUs (Intel Xeon).", "r²SCAN DFPT permittivity and Born charges with their ground state (8 atoms, 96 k-points, further k-points of its own for the field's response): 26 s on 16 vCPUs (AMD EPYC).", "r²SCAN+rVV10 single point with band energies, 5 runs (8 atoms, 48 k-points): from 11 s (bands at 15 k-points) to 30 s (bands at 56 k-points) on 4 vCPUs (Intel Xeon), summing to 96 s.", "Together these used 39 vCPU-minutes."]}}